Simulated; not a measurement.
{"material": "PbSnO₃/PbTiO₃ on GdScO₃(001)", "family": "junctions of perovskite oxides", "design": {"substrate": "GdScO3", "face": "001", "first": "PbSnO3", "second": "PbTiO3"}, "junction": "PbSnO₃/PbTiO₃ on GdScO₃(001)", "structure": "perovskite", "substrate": "GdScO₃", "face": "(001)", "method": {"program": "dft", "version": "0.2.0 for most permittivities and relaxations of superlattices", "settings": "PAW at 520 eV. Each layer is relaxed in r²SCAN as a strained bulk crystal. Its band edges are those of a dielectric-dependent hybrid, which is PBE0 with its share of exact exchange set once to the inverse of the layer's electronic permittivity in r²SCAN. r²SCAN adds the shifts from a finer k-mesh and from spin–orbit coupling. The potentials at the atoms of an r²SCAN superlattice line up the two layers, whose middles are held while the interfaces relax, and the barriers are the mean of its two interfaces'."}, "check_against_measurements": {"summary": "The barrier for holes was compared with five measured junctions (Schafranek et al., 2011; Treske et al., 2015; Baniecki et al., 2017; Kim et al., 2019; Hoffmann et al., 2026), which are too few for a verdict. Two of the five are photoemission values that their authors think 0.3 and 0.4 eV too small, and two more junctions were left out since laboratories disagree. Its mean error was 0.58 eV in a value, more than the measured values' mean size of 0.34 eV, and 0.43 eV in a change between two junctions, which beats predicting no change (0.73 eV) only through one of the five. Two barriers calculated as 1.1 eV were measured as 0.16 and 0.30 eV, and one calculated as −0.54 eV as 0.15 eV. HSE06, which hadn't been chosen beforehand, did better on the same five, with 0.37 eV in a value and 0.16 eV in a change. The barrier for electrons did worse than predicting no change, with a mean error of 1.2 eV on six junctions, whose values were derived from valence offsets and gaps, or from tunnelling fits that their authors call underestimates (Kim et al., 2017 and 2019; Cho et al., 2021). Alloys and the gaps are unchecked.", "properties": {"barrier for holes": {"bar": "missed, with too few cases, an error in a change of 0.43 eV, against a bar of 0.35 and 0.73 for predicting no change, and an error in a value of 0.58 eV, against a bar of 0.17", "least_change_taken_as_resolved": "0.75 eV"}}, "failed": {"barrier for electrons": "an error in a change of 0.83 eV, against a bar of 0.13 and 0.27 for predicting no change"}}, "warnings": "An alloy is one small ordered cell, the interfaces are undoped, and the atoms don't vibrate. Whether a layer could be grown, or would relax its strain, separate or take another structure, is untested. Each bulk layer keeps a centre of inversion, so a ferroelectric is calculated unpolarised. The superlattice's free planes can polarise. In five junctions with a titanate, barring their moves in the plane changed the r²SCAN line-up by up to 0.05 eV. Relaxed in the DFT code's r²SCAN, eleven alloys' lattice constants lay from 0.1% below to 0.8% above the interpolated ones, so an alloy's strains can be out by that much. Two B cations in equal amounts are in rock-salt order, whose gap may be far from a random alloy's. The layers share an AO plane at one interface and a BO₂ plane at the other, and the barriers are the mean of the two. Those planes leave no charge even where the cations' valences differ, so any electron gas is left out.", "definitions": "The barrier for electrons is the second layer's conduction edge less the first's, and that for holes is the first's valence edge less the second's. Of the four methods, the last is the result, and the only one that the check against measurements speaks of. The substrate only sets the lattice in the plane. Strain is positive under tension, against a lattice that in an alloy is interpolated linearly between calculated ones.", "barriers_from_the_first_layer_into_the_second_eV": {"r²SCAN": {"electrons": -0.367, "holes": -0.243}, "HSE06": {"electrons": -0.099, "holes": -0.36}, "dielectric-dependent hybrid": {"electrons": -0.263, "holes": -0.519}, "that hybrid with spin–orbit coupling": {"electrons": -0.275, "holes": -0.521}}, "calculated_alignment": "straddling (type I)", "layers": [{"material": "PbSnO₃", "is_an_ordered_model_of_an_alloy": false, "strains_along_the_cell_vectors_in_the_plane_percent": [-2.74, -2.74], "principal_strains_in_the_plane_percent": [-2.74, -2.74], "strain_along_the_growth_percent": 3.21, "mean_bonds_A": {"Sn–O": 2.054}, "mean_B_O_B_angles_degrees": {"in the plane": 155.8, "across the plane": 169.5}, "electronic_permittivity_r2scan": 5.58, "share_of_exact_exchange": 0.179, "orbitals_of_the_edges_r2scan": {"valence": {"O 2p": 0.744, "Pb 6s": 0.234, "Pb 6p": 0.011}, "conduction": {"O 2s": 0.137, "O 2p": 0.238, "Sn 5s": 0.583, "Pb 6s": 0.04}}, "gap_eV": {"r²SCAN": 2.428, "HSE06": 3.092, "dielectric-dependent hybrid": 3.237, "that hybrid with spin–orbit coupling": 3.22}, "structure_before_relaxing_A": {"symbols": ["O", "O", "O", "O", "O", "O", "O", "O", "O", "O", "O", "O", "Sn", "Sn", "Sn", "Sn", "Pb", "Pb", "Pb", "Pb"], "cell": [[5.601, 0.0, 0.0], [0.0, 5.601, 0.0], [0.0, 0.0, 8.281074]], "positions": [[1.260225, 1.540275, -0.207038], [4.060725, 1.260225, 0.207038], [1.540275, 4.340775, -0.207038], [4.340775, 4.060725, 0.207038], [0.280034, 0.0, 2.070269], [2.520466, 2.8005, 2.070269], [1.540275, 1.260225, 4.347575], [4.340775, 1.540275, 3.933499], [1.260225, 4.060725, 4.347575], [4.060725, 4.340775, 3.933499], [-0.280034, 0.0, 6.210806], [3.080534, 2.8005, 6.210806], [0.0, 0.0, 0.0], [2.8005, 2.8005, 0.0], [0.0, 0.0, 4.140537], [2.8005, 2.8005, 4.140537], [2.8005, 0.0, 2.070269], [0.0, 2.8005, 2.070269], [2.8005, 0.0, 6.210806], [0.0, 2.8005, 6.210806]]}, "structure_after_relaxing_A": {"symbols": ["O", "O", "O", "O", "O", "O", "O", "O", "O", "O", "O", "O", "Sn", "Sn", "Sn", "Sn", "Pb", "Pb", "Pb", "Pb"], "cell": [[5.601, 0.0, 0.0], [0.0, 5.601, 0.0], [0.0, -0.064271, 8.405612]], "positions": [[1.105757, 1.629184, 8.32175], [3.906257, 1.107045, 0.083861], [1.694743, 4.429684, 8.32175], [4.495243, 3.907545, 0.083861], [0.193651, -0.016068, 2.101403], [2.606849, 2.784432, 2.101403], [1.694743, 1.07491, 4.286667], [4.495243, 1.661319, 4.118944], [1.105757, 3.87541, 4.286667], [3.906257, 4.461819, 4.118944], [5.407349, -0.048203, 6.304209], [2.994151, 2.752297, 6.304209], [-0.0, 0.0, 0.0], [2.8005, 2.8005, 0.0], [0.0, -0.032135, 4.202806], [2.8005, 2.768365, 4.202806], [2.74129, -0.016068, 2.101403], [0.05921, 2.784432, 2.101403], [2.85971, -0.048203, 6.304209], [-0.05921, 2.752297, 6.304209]]}}, {"material": "PbTiO₃", "is_an_ordered_model_of_an_alloy": false, "strains_along_the_cell_vectors_in_the_plane_percent": [0.66, 0.66], "principal_strains_in_the_plane_percent": [0.66, 0.66], "strain_along_the_growth_percent": -0.6, "mean_bonds_A": {"Ti–O": 1.975}, "mean_B_O_B_angles_degrees": {"in the plane": 174.3, "across the plane": 172.2}, "electronic_permittivity_r2scan": 7.6, "share_of_exact_exchange": 0.132, "orbitals_of_the_edges_r2scan": {"valence": {"O 2p": 0.737, "Pb 6s": 0.261}, "conduction": {"Ti 3d": 0.998}}, "gap_eV": {"r²SCAN": 1.818, "HSE06": 2.633, "dielectric-dependent hybrid": 2.454, "that hybrid with spin–orbit coupling": 2.424}, "structure_before_relaxing_A": {"symbols": ["O", "O", "O", "O", "O", "O", "O", "O", "O", "O", "O", "O", "Ti", "Ti", "Ti", "Ti", "Pb", "Pb", "Pb", "Pb"], "cell": [[5.601, 0.0, 0.0], [0.0, 5.601, 0.0], [0.0, 0.0, 7.837769]], "positions": [[1.260225, 1.540275, -0.195936], [4.060725, 1.260225, 0.195936], [1.540275, 4.340775, -0.195936], [4.340775, 4.060725, 0.195936], [0.280061, 0.0, 1.959442], [2.520439, 2.8005, 1.959442], [1.260225, 1.540275, 4.114821], [4.060725, 1.260225, 3.722948], [1.540275, 4.340775, 4.114821], [4.340775, 4.060725, 3.722948], [-0.280061, 0.0, 5.878327], [3.080561, 2.8005, 5.878327], [0.0, 0.0, 0.0], [2.8005, 2.8005, 0.0], [0.0, 0.0, 3.918885], [2.8005, 2.8005, 3.918885], [2.8005, 0.0, 1.959442], [0.0, 2.8005, 1.959442], [2.8005, 0.0, 5.878327], [0.0, 2.8005, 5.878327]]}, "structure_after_relaxing_A": {"symbols": ["O", "O", "O", "O", "O", "O", "O", "O", "O", "O", "O", "O", "Ti", "Ti", "Ti", "Ti", "Pb", "Pb", "Pb", "Pb"], "cell": [[5.601, 0.0, 0.0], [0.0, 5.601, 0.0], [0.0, 0.0, 7.821415]], "positions": [[1.39847, 1.402022, 7.722774], [4.19897, 1.398478, 0.09864], [1.40203, 4.202522, 7.722774], [4.20253, 4.198978, 0.09864], [0.133242, 0.000182, 1.955354], [2.667258, 2.800682, 1.955354], [1.39847, 1.402022, 4.009348], [4.19897, 1.398478, 3.812067], [1.40203, 4.202522, 4.009348], [4.20253, 4.198978, 3.812067], [5.467758, -0.000182, 5.866061], [2.933742, 2.800318, 5.866061], [0.0, 0.0, 0.0], [2.8005, 2.8005, 0.0], [0.0, 0.0, 3.910707], [2.8005, 2.8005, 3.910707], [2.810487, -0.000389, 1.955354], [-0.009987, 2.800111, 1.955354], [2.790513, 0.000389, 5.866061], [0.009987, 2.800889, 5.866061]]}}], "superlattice": {"thicknesses_A": {"PbSnO₃": 23.1, "PbTiO₃": 25.4}, "atoms_held": [1, 3, 6, 8, 11, 14, 17, 20, 23, 26, 29, 31, 34, 36, 39, 42, 45, 48, 51, 53, 56, 59, 63, 66, 70, 73, 76, 79, 82, 85, 89, 92, 95, 98, 102, 105, 108, 111, 115, 118], "structure_before_relaxing_A": {"symbols": ["O", "O", "O", "O", "O", "O", "O", "O", "O", "O", "O", "O", "O", "O", "O", "O", "O", "O", "O", "O", "O", "O", "O", "O", "O", "O", "O", "O", "O", "O", "O", "O", "O", "Sn", "Sn", "Sn", "Sn", "Sn", "Sn", "Sn", "Sn", "Sn", "Sn", "Sn", "Pb", "Pb", "Pb", "Pb", "Pb", "Pb", "Pb", "Pb", "Pb", "Pb", "Pb", "O", "O", "O", "O", "O", "O", "O", "O", "O", "O", "O", "O", "O", "O", "O", "O", "O", "O", "O", "O", "O", "O", "O", "O", "O", "O", "O", "O", "O", "O", "O", "O", "O", "O", "O", "O", "O", "O", "O", "Ti", "Ti", "Ti", "Ti", "Ti", "Ti", "Ti", "Ti", "Ti", "Ti", "Ti", "Ti", "Ti", "Pb", "Pb", "Pb", "Pb", "Pb", "Pb", "Pb", "Pb", "Pb", "Pb", "Pb", "Pb", "Pb"], "cell": [[5.601, 0.0, 0.0], [0.0, 5.601, 0.0], [0.0, -0.176745, 48.535032]], "positions": [[1.105757, 1.51671, 48.45117], [1.105757, 1.629184, 8.32175], [1.105757, 1.564913, 16.727362], [3.906257, 1.042774, 8.489473], [3.906257, 0.978503, 16.895085], [1.694743, 4.31721, 48.45117], [1.694743, 4.429684, 8.32175], [1.694743, 4.365413, 16.727362], [4.495243, 3.843274, 8.489473], [4.495243, 3.779003, 16.895085], [0.193651, 5.584932, 2.101403], [0.193651, 5.520661, 10.507015], [0.193651, 5.45639, 18.912627], [2.606849, 2.784432, 2.101403], [2.606849, 2.720161, 10.507015], [2.606849, 2.65589, 18.912627], [1.694743, 1.07491, 4.286667], [1.694743, 1.010639, 12.692279], [1.694743, 0.946368, 21.097891], [4.495243, 1.661319, 4.118944], [4.495243, 1.597048, 12.524556], [4.495243, 1.532777, 20.930168], [1.105757, 3.87541, 4.286667], [1.105757, 3.811139, 12.692279], [1.105757, 3.746868, 21.097891], [3.906257, 4.461819, 4.118944], [3.906257, 4.397548, 12.524556], [3.906257, 4.333277, 20.930168], [5.407349, 5.552797, 6.304209], [5.407349, 5.488526, 14.709821], [2.994151, 2.752297, 6.304209], [2.994151, 2.688026, 14.709821], [2.994151, 2.623755, 23.115433], [-0.0, -0.0, 0.0], [-0.0, 5.536729, 8.405612], [-0.0, 5.472458, 16.811224], [2.8005, 2.736229, 8.405612], [2.8005, 2.671958, 16.811224], [-0.0, 5.568865, 4.202806], [-0.0, 5.504594, 12.608418], [-0.0, 5.440323, 21.01403], [2.8005, 2.768365, 4.202806], [2.8005, 2.704094, 12.608418], [2.8005, 2.639823, 21.01403], [2.74129, 5.584932, 2.101403], [2.74129, 5.520661, 10.507015], [2.74129, 5.45639, 18.912627], [0.05921, 2.784432, 2.101403], [0.05921, 2.720161, 10.507015], [0.05921, 2.65589, 18.912627], [2.85971, 5.552797, 6.304209], [2.85971, 5.488526, 14.709821], [5.54179, 2.752297, 6.304209], [5.54179, 2.688026, 14.709821], [5.54179, 2.623755, 23.115433], [1.39847, 1.225277, 24.972146], [1.39847, 1.225277, 32.793561], [1.39847, 1.225277, 40.614976], [4.19897, 1.221733, 25.169427], [4.19897, 1.221733, 32.990842], [4.19897, 1.221733, 40.812257], [4.19897, 1.398478, 0.09864], [1.40203, 4.025777, 24.972146], [1.40203, 4.025777, 32.793561], [1.40203, 4.025777, 40.614976], [4.20253, 4.022233, 25.169427], [4.20253, 4.022233, 32.990842], [4.20253, 4.022233, 40.812257], [4.20253, 4.198978, 0.09864], [0.133242, 5.424437, 27.026141], [0.133242, 5.424437, 34.847556], [0.133242, 5.424437, 42.668971], [2.667258, 2.623937, 27.026141], [2.667258, 2.623937, 34.847556], [2.667258, 2.623937, 42.668971], [1.39847, 1.225277, 29.080135], [1.39847, 1.225277, 36.90155], [1.39847, 1.225277, 44.722965], [4.19897, 1.221733, 28.882854], [4.19897, 1.221733, 36.704269], [4.19897, 1.221733, 44.525684], [1.40203, 4.025777, 29.080135], [1.40203, 4.025777, 36.90155], [1.40203, 4.025777, 44.722965], [4.20253, 4.022233, 28.882854], [4.20253, 4.022233, 36.704269], [4.20253, 4.022233, 44.525684], [5.467758, 5.424073, 23.115433], [5.467758, 5.424073, 30.936848], [5.467758, 5.424073, 38.758263], [5.467758, 5.424073, 46.579678], [2.933742, 2.623573, 30.936848], [2.933742, 2.623573, 38.758263], [2.933742, 2.623573, 46.579678], [-0.0, 5.424255, 25.070787], [-0.0, 5.424255, 32.892202], [-0.0, 5.424255, 40.713617], [2.8005, 2.623755, 25.070787], [2.8005, 2.623755, 32.892202], [2.8005, 2.623755, 40.713617], [2.8005, 2.8005, 0.0], [-0.0, 5.424255, 28.981494], [-0.0, 5.424255, 36.802909], [-0.0, 5.424255, 44.624324], [2.8005, 2.623755, 28.981494], [2.8005, 2.623755, 36.802909], [2.8005, 2.623755, 44.624324], [2.810487, 5.423866, 27.026141], [2.810487, 5.423866, 34.847556], [2.810487, 5.423866, 42.668971], [5.591013, 2.623366, 27.026141], [5.591013, 2.623366, 34.847556], [5.591013, 2.623366, 42.668971], [2.790513, 5.424644, 23.115433], [2.790513, 5.424644, 30.936848], [2.790513, 5.424644, 38.758263], [2.790513, 5.424644, 46.579678], [0.009987, 2.624144, 30.936848], [0.009987, 2.624144, 38.758263], [0.009987, 2.624144, 46.579678]]}, "structure_after_relaxing_A": {"symbols": ["O", "O", "O", "O", "O", "O", "O", "O", "O", "O", "O", "O", "O", "O", "O", "O", "O", "O", "O", "O", "O", "O", "O", "O", "O", "O", "O", "O", "O", "O", "O", "O", "O", "Sn", "Sn", "Sn", "Sn", "Sn", "Sn", "Sn", "Sn", "Sn", "Sn", "Sn", "Pb", "Pb", "Pb", "Pb", "Pb", "Pb", "Pb", "Pb", "Pb", "Pb", "Pb", "O", "O", "O", "O", "O", "O", "O", "O", "O", "O", "O", "O", "O", "O", "O", "O", "O", "O", "O", "O", "O", "O", "O", "O", "O", "O", "O", "O", "O", "O", "O", "O", "O", "O", "O", "O", "O", "O", "O", "Ti", "Ti", "Ti", "Ti", "Ti", "Ti", "Ti", "Ti", "Ti", "Ti", "Ti", "Ti", "Ti", "Pb", "Pb", "Pb", "Pb", "Pb", "Pb", "Pb", "Pb", "Pb", "Pb", "Pb", "Pb", "Pb"], "cell": [[5.601, 0.0, 0.0], [0.0, 5.601, 0.0], [0.0, -0.176745, 48.535032]], "positions": [[1.26438, 1.434773, 48.561895], [1.105757, 1.629184, 8.32175], [1.105585, 1.561114, 16.697048], [3.906257, 1.042774, 8.489473], [3.896013, 0.970536, 16.864638], [1.584983, 4.163945, 48.540556], [1.694743, 4.429684, 8.32175], [1.687367, 4.360852, 16.757521], [4.495243, 3.843274, 8.489473], [4.488979, 3.780159, 16.896325], [0.179433, 5.589521, 2.152547], [0.193651, 5.520661, 10.507015], [0.168561, 5.563789, 18.899363], [2.635952, 2.855634, 2.108889], [2.606849, 2.720161, 10.507015], [2.636686, 2.540339, 18.900981], [1.704624, 1.067301, 4.292126], [1.694743, 1.010639, 12.692279], [1.715084, 0.931319, 21.083417], [4.516441, 1.679064, 4.116881], [4.495243, 1.597048, 12.524556], [4.51422, 1.546981, 20.975954], [1.103966, 3.869895, 4.293465], [1.105757, 3.811139, 12.692279], [1.101947, 3.737877, 21.015477], [3.898079, 4.471376, 4.128748], [3.906257, 4.397548, 12.524556], [3.921137, 4.325089, 20.920737], [5.411922, 5.562727, 6.310861], [5.407349, 5.488526, 14.709821], [2.994253, 2.744321, 6.305886], [2.994151, 2.688026, 14.709821], [2.956031, 2.621471, 23.083187], [-0.002776, -0.014031, 0.094156], [0.0, 5.536729, 8.405612], [-0.004934, 5.471256, 16.803776], [2.8005, 2.736229, 8.405612], [2.797832, 2.671593, 16.803915], [0.00289, 5.569267, 4.226199], [0.0, 5.504594, 12.608418], [-0.006114, 5.436789, 20.99277], [2.802523, 2.759506, 4.204189], [2.8005, 2.704094, 12.608418], [2.799235, 2.648516, 20.993982], [2.762839, 5.482104, 2.089984], [2.74129, 5.520661, 10.507015], [2.743447, 5.499089, 18.89221], [0.059283, 2.765461, 2.103924], [0.05921, 2.720161, 10.507015], [0.051068, 2.617638, 18.915749], [2.851907, 5.552456, 6.30824], [2.85971, 5.488526, 14.709821], [5.544366, 2.748122, 6.30842], [5.54179, 2.688026, 14.709821], [5.450596, 2.631712, 23.113684], [1.503662, 1.205555, 25.021064], [1.39847, 1.225277, 32.793561], [1.379195, 1.304065, 40.636414], [4.29375, 1.223611, 25.075167], [4.19897, 1.221733, 32.990842], [4.201006, 1.283553, 40.787475], [4.042072, 1.332348, 0.187608], [1.500762, 4.036561, 25.04377], [1.40203, 4.025777, 32.793561], [1.405935, 4.102673, 40.625441], [4.306416, 3.994269, 25.098153], [4.20253, 4.022233, 32.990842], [4.188373, 4.089225, 40.787843], [4.262016, 4.069054, 0.163654], [0.1569, 5.426447, 27.013575], [0.133242, 5.424437, 34.847556], [0.086969, 5.525038, 42.679489], [2.885165, 2.600727, 27.015749], [2.667258, 2.623937, 34.847556], [2.691372, 2.740908, 42.67731], [1.492936, 1.204308, 29.027585], [1.39847, 1.225277, 36.90155], [1.367502, 1.327337, 44.688658], [4.289362, 1.238173, 28.943379], [4.19897, 1.221733, 36.704269], [4.207567, 1.304867, 44.561499], [1.488839, 4.034198, 29.024127], [1.40203, 4.025777, 36.90155], [1.413006, 4.119722, 44.714232], [4.292429, 4.001404, 28.928908], [4.20253, 4.022233, 36.704269], [4.17983, 4.106489, 44.585599], [5.674666, 5.413665, 23.086217], [5.595368, 5.415519, 30.932627], [5.467758, 5.424073, 38.758263], [5.499833, 5.562165, 46.576896], [2.96274, 2.623671, 30.935248], [2.933742, 2.623573, 38.758263], [2.863836, 2.696929, 46.617564], [-0.117733, 5.429986, 25.05141], [0.0, 5.424255, 32.892202], [-0.002328, 5.313171, 40.705771], [2.686353, 2.646642, 25.050731], [2.8005, 2.623755, 32.892202], [2.820102, 2.511401, 40.719449], [2.8208, 2.755847, 0.106107], [-0.13259, 5.433061, 28.974675], [0.0, 5.424255, 36.802909], [0.001455, 5.299876, 44.626318], [2.683627, 2.632981, 28.981657], [2.8005, 2.623755, 36.802909], [2.821797, 2.488201, 44.661736], [2.567646, 5.465579, 27.021128], [2.810487, 5.423866, 34.847556], [2.811211, 5.177478, 42.676123], [5.357962, 2.648718, 27.019806], [5.591013, 2.623366, 34.847556], [5.650926, 2.385257, 42.672724], [2.638279, 5.483694, 23.125073], [2.612668, 5.436774, 30.948658], [2.790513, 5.424644, 38.758263], [2.80524, 5.184562, 46.598428], [-0.147557, 2.638965, 30.933398], [0.009987, 2.624144, 38.758263], [0.059357, 2.443628, 46.575567]]}}, "run_times": ["r²SCAN relaxation of a strained layer in the DFT code, 4 runs (20 atoms): 23 to 64 s each on 16 vCPUs (AMD EPYC, Intel Xeon).", "r²SCAN bands and permittivity of a strained layer in the DFT code, 2 runs (20 atoms): 86 to 301 s each on 16 vCPUs (AMD EPYC, Intel Xeon).", "r²SCAN, HSE06, dielectric-dependent hybrid and spin–orbit levels of a strained layer in the DFT code, 2 runs (20 atoms): 106 to 227 s each on 16 vCPUs (AMD EPYC).", "r²SCAN relaxation of the superlattice (120 atoms): 613 s on 16 vCPUs (Intel Xeon)."]}